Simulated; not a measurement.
{"formula": "TiNbTe4", "space_group": "P2/m", "property": "orbital make-up of the electronic states", "method": {"name": "r²SCAN+rVV10, with Löwdin's projections of the states", "program": "our DFT code", "known_error": "In our tests on 61 crystals, our DFT code and VASP agreed within 0.05 eV on a centre and 1 point on a share nine times in ten, but another choice of orbitals often changes a share by 10 to 60% of itself, and typically moves a centre by 0.1 eV, or by 0.3 for an early metal's d and 0.7 for a metal's p."}, "notes": ["Our DFT code projects the states on free atoms' orbitals, made orthogonal by Löwdin's method, and our own script averages over energy, so counts and shares are approximate.", "A shell's centre is the mean energy of the middle 80% of its filled states, over all its element's atoms, and its marks are the means around their 10% and 90% points. Its count includes its share of the bonds, so a formally empty shell has one too.", "Energies are from the Fermi level, and states are counted down to −17 eV. A shell may have gaps between its marks, so its centre is a mean and needn't be a level. Weight in a distant band can pull a mark far out, and the centre too.", "Densities of states are of both spins, and are converged to about 5%, except beside narrow peaks and in dips. Those at the Fermi level are averaged over about 0.1 eV, so beside a steep edge they take in its tail.", "The rest of the states lies in shells that aren't named, such as most elements' outer s, or in no orbital, as between the atoms. Most metals' empty p shells aren't projected on, so their neighbours' counts and shares take in part of that weight.", "These states are calculated without spin–orbit coupling, which would split Te 5p."], "caution": "The crystal's structure or ground state is in some doubt; see the notes after the results.", "values": {"filled_shells": {"Ti 3d": {"electrons_per_atom": 2.9, "centre_eV": -2.29, "lower_mark_eV": -5.7, "upper_mark_eV": -0.4}, "Nb 4d": {"electrons_per_atom": 4.3, "centre_eV": -2.72, "lower_mark_eV": null, "upper_mark_eV": -0.4}, "Te 5s": {"electrons_per_atom": 1.8, "centre_eV": -11.35, "lower_mark_eV": -12.2, "upper_mark_eV": -8.0}, "Te 5p": {"electrons_per_atom": 4.3, "centre_eV": -2.99, "lower_mark_eV": -4.8, "upper_mark_eV": -1.2}}, "states_at_the_fermi_level_per_eV_per_atom": 0.57, "mean_states_per_eV_per_atom_in_ranges_from_the_fermi_level": {"−1.5 to 0 eV": 0.47, "−0.3 to 0 eV": 0.45, "0 to 0.3 eV": 0.74, "0 to 1.5 eV": 0.89}, "shares_at_the_fermi_level_percent": {"Nb 4d": 40, "Ti 3d": 33, "Te 5p": 23, "Te 5s": 1, "the rest": 3}, "states_at_the_fermi_level_per_eV_per_atom_of_its_element": {"Ti 3d": 1.13, "Nb 4d": 1.37, "Te 5s": 0.006, "Te 5p": 0.2}}, "structure": {"cell": {"a": 6.447, "b": 3.721, "c": 7.304, "beta": 107.11}, "sites": [["Ti", "1a", 0, 0, 0], ["Nb", "1e", 0.5, 0.5, 0], ["Te", "2m", 0.2442, 0, 0.7453], ["Te", "2n", 0.2468, 0.5, 0.252]], "relaxed_in": "r²SCAN+rVV10", "starting_structure": "a calculated one from the Alexandria database"}, "ground_state": {"method": "r²SCAN+rVV10", "program": "our DFT code", "energy_above_hull_meV_per_atom": 35, "magnetic_order": "none"}, "notes_on_the_results": {"notes": ["Part of Nb 4d lies far down, among the s bands, which pull its lower mark down to −7.0 eV, so that isn't given as a value.", "Within 1.5 eV of the Fermi level the density of states, per eV and atom and averaged over about 0.1 eV, is highest (2.12) at +1.30 eV. Within 1.5 eV of the Fermi level it is lowest (0.30) at +0.70 eV.", "The remaining notes are on the crystal's structure and ground state.", "Another structure of this formula, one built by analogy in space group C2/m, lies 8 meV per atom below the crystal."]}, "run_times": {"this_property": ["Our DFT code, r²SCAN+rVV10 single point with density of states (6 atoms, 300 k-points, 1,980-point k-mesh for the density of states): 36 s on 16 vCPUs (Intel Xeon)."]}}